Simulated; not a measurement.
{"formula": "CaCoGe3", "space_group": "I4mm", "property": "electric field gradients and quadrupole couplings", "method": {"name": "r²SCAN", "program": "dft", "known_error": "In our tests on 74 crystals, 83 quadrupole couplings of various elements lay typically 10% from the measured ones, and within 25% four times in five, though small ones can be far off."}, "notes": ["The gradients are for atoms at rest. Vzz is the tensor's principal value of largest size. A coupling is the size of eQVzz/h, for the isotope's tabulated quadrupole moment Q (Stone, IAEA, INDC(NDS)-0833, 2021). A site's number counts its element's sites in the structure's order.", "The remaining notes are on the crystal's structure and ground state.", "r²SCAN puts the magnetic metals Cr, Fe and Co too low in energy beside many of their compounds, so one that has been made can seem unstable, most of all where that element is among its competing phases."], "caution": "Some of these results are doubtful; see the notes after them.", "values": {"sites": {"Ca": {"Vzz_1e21_V_per_m2": 0.56, "asymmetry": 0.0, "isotope": "43Ca", "quadrupole_coupling_size_MHz": 0.55, "highest_NQR_line_MHz": 0.118}, "Co": {"Vzz_1e21_V_per_m2": -0.41, "asymmetry": 0.0, "Vzz_axis": "along c (towards a neighbouring Ge)", "isotope": "59Co", "quadrupole_coupling_size_MHz": 4.13, "highest_NQR_line_MHz": 0.884}, "Ge1": {"Vzz_1e21_V_per_m2": -9.6, "asymmetry": 0.0, "isotope": "73Ge", "quadrupole_coupling_size_MHz": 45.5, "highest_NQR_line_MHz": 7.58}, "Ge2": {"Vzz_1e21_V_per_m2": 16.9, "asymmetry": 0.34, "isotope": "73Ge", "quadrupole_coupling_size_MHz": 80.0, "highest_NQR_line_MHz": 13.2}}}, "structure": {"cell": {"a": 4.266, "c": 9.791}, "sites": [["Ca", "2a", 0, 0, 0], ["Co", "2a", 0, 0, 0.3434], ["Ge", "2a", 0, 0, 0.5722], ["Ge", "4b", 0, 0.5, 0.2483]], "relaxed_in": "r²SCAN", "starting_structure": "a calculated one from the Alexandria database"}, "ground_state": {"method": "r²SCAN", "program": "dft", "energy_above_hull_meV_per_atom": 31, "magnetic_order": "none"}, "notes_on_the_results": {"notes": ["By Löwdin's projections, Co's d orbitals hold 8.05 electrons, and dxy + dx²−y² − (dxz + dyz)/2 − dz² is −0.04, with z along the axis of Vzz. These counts move charge from anions to cations, so they compare only between sites with like neighbours, and to about 0.03 electron. A positive imbalance makes Vzz more positive, but uneven p orbitals, which aren't counted, often outweigh it.", "At Ca, Ge1 and Ge2, a coarser mesh of k-points may change the gradient by up to a quarter, or by 0.04 × 10²¹ V/m² where it is small."]}, "run_times": {"this_property": ["r²SCAN single point with electric field gradients, 2 runs (5 atoms): 28 s (2,025 k-points) and 48 s (4,500 k-points) on 4 vCPUs (AMD EPYC).", "r²SCAN single point (5 atoms, 972 k-points): 20 s on 4 vCPUs (AMD EPYC).", "Together these used 6.4 vCPU-minutes."]}}